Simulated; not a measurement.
{"formula": "Cs2SrPbSb2", "space_group": "Ibam", "property": "relaxed structure and formation energy", "method": {"name": "r²SCAN+rVV10", "program": "dft"}, "notes": ["A learned potential took the relaxation's first steps, and DFT finished it. No distortion of lower symmetry was looked for, except any that an order of spins or orbitals brings, so the crystal may be unstable against one.", "The values with spin–orbit coupling rest on a further run, with no atom moved. All the others leave it out.", "The hull is built from a list of measured and predicted phases of these elements, in the same method. Most of those were relaxed by a learned potential and then loosely by DFT, which in a few left the potential's cell as it was.", "Without spin–orbit coupling, which lowers free atoms of Tl, Pb, Bi and Po, the cohesive energy is too high.", "The formation energy is relative to bcc Cs, fcc Sr (ferromagnetic in r²SCAN+rVV10, unlike the real metal; the moments lower that metal by about 8 meV per Sr atom), fcc Pb and rhombohedral Sb.", "Our list of phases has no other structure of this formula, so none was compared.", "Without spin–orbit coupling, a narrow gap in r²SCAN+rVV10 of a compound of Sb, Te, Hg or Tl can be too wide as well as too narrow.", "With spin–orbit coupling a gap in r²SCAN+rVV10 is usually too narrow, so it needn't be nearer the real one than the gap without."], "caution": "Some of these results are doubtful; see the notes after them.", "structure": {"cell": {"a": 7.695, "b": 17.694, "c": 7.882}, "sites": [["Cs", "8j", 0.2298, 0.32, 0], ["Sr", "4a", 0, 0, 0.25], ["Pb", "4b", 0.5, 0, 0.25], ["Sb", "8j", 0.2454, 0.6002, 0]], "relaxed_in": "r²SCAN+rVV10", "before_relaxation": {"source": "a calculated one from the Alexandria database", "space_group": "Ibam", "cell": {"a": 7.798, "b": 18.045, "c": 7.951}, "sites": [["Cs", "8j", 0.2278, 0.3198, 0], ["Sr", "4a", 0, 0, 0.25], ["Pb", "4b", 0.5, 0, 0.25], ["Sb", "8j", 0.2459, 0.5994, 0]]}}, "values": {"formation_energy_eV_per_atom": -0.704, "energy_above_hull_meV_per_atom": 42, "cohesive_energy_eV_per_atom": 2.74, "band_gap_eV": 0.7, "gap_is_direct": true, "least_direct_gap_eV": 0.7, "density_g_per_cm3": 4.98, "volume_Å3_per_atom": 44.72, "magnetic_order": "none", "formation_energy_with_spin_orbit_eV_per_atom": -0.694, "band_gap_with_spin_orbit_eV": 0.6, "least_direct_gap_with_spin_orbit_eV": 0.6, "dimensions_of_bonding": 3, "is_polar": false, "nearest_neighbours_Å": {"Pb–Sb": 3.26, "Sr–Sb": 3.3, "Cs–Sb": 3.89}, "neighbours": {"Cs": "5 Sb at 3.89 to 4.28 Å, 2 Pb at 4.14 Å, 2 Sr at 4.28 Å and 4 Cs (2 at 4.58 and 2 at 4.66 Å) [1 more Sb at 4.96 Å]", "Sr": "4 Sb at 3.30 Å, 2 Pb at 3.85 Å, 2 Sr at 3.94 Å and 4 Cs at 4.28 Å", "Pb": "4 Sb at 3.26 Å, 2 Sr at 3.85 Å, 2 Pb at 3.94 Å and 4 Cs at 4.14 Å", "Sb": "2 Pb at 3.26 Å, 2 Sr at 3.30 Å and 5 Cs at 3.89 to 4.28 Å [1 more Cs at 4.96 Å]"}, "lowest_mixture_of_other_formulas": [{"formula": "Cs2PbSb", "space_group": "Imm2", "share_of_atoms": 0.533, "formation_energy_eV_per_atom": -0.526, "structure_is_from": "Alexandria"}, {"formula": "Sr5Sb4", "space_group": "Cmce", "share_of_atoms": 0.3, "formation_energy_eV_per_atom": -1.254, "structure_is_by_analogy": true}, {"formula": "CsPbSb", "space_group": "Cmc2_1", "share_of_atoms": 0.1, "formation_energy_eV_per_atom": -0.469, "structure_is_from": "our own calculations"}, {"formula": "CsSb", "space_group": "P2_12_12_1", "share_of_atoms": 0.067, "formation_energy_eV_per_atom": -0.621, "structure_is_from": "the Materials Project"}], "energy_above_that_mixture_meV_per_atom": 42}, "notes_on_the_results": {"notes": ["With a gap as narrow as this crystal's, r²SCAN+rVV10 can put the wrong valley lowest, as it does in Ge.", "No moments survive from a start with parallel spins.", "The band gap is direct, at a point near k = (0.55, 0, 0). Here k is in the reciprocal axes of the conventional cell.", "Spin–orbit coupling changes the gap by at most a third, and on average narrows the direct gaps by under a third of the least one, so the bands are taken not to be inverted by it."], "on_the_method": {"known_error": "On compounds with a large volume per atom in our tests, it missed measured formation enthalpies by 0.06 eV per atom and volumes by 1.7% on average. Its competing phases and elements may have used any of our builds. Put on one zero, their energies agreed within 0.13 meV per atom in nine of ten, but about one magnetic run in fifty ended in another state."}}, "run_times": {"relaxation_and_ground_state": ["The learned potential PET-MAD, first guess at the structure, which DFT may not use (12 atoms): 13 s on 4 vCPUs (Intel Xeon).", "r²SCAN+rVV10 single point, 2 runs (12 atoms): 18 s (32 k-points) and 20 s (16 k-points, spin-polarised) on 4 vCPUs (Intel Xeon).", "r²SCAN+rVV10 relaxation, 2 runs (12 atoms): 6 s (75 k-points, 2 steps) and 8 s (32 k-points, 6 steps) on 16 vCPUs (AMD EPYC).", "r²SCAN+rVV10 single point with band energies, 2 runs (12 atoms, 48 k-points): 8 s (bands at 61 k-points) and 9 s (bands at 15 k-points) on 16 vCPUs (AMD EPYC).", "r²SCAN+rVV10 single point with band energies (12 atoms, 48 k-points, bands at 10 k-points): 27 s on 4 vCPUs (Intel Xeon).", "r²SCAN+rVV10+SOC single point with band energies, 2 runs (12 atoms, 32 k-points): 17 s (with a search for the band edges over many further k-points) and 19 s (bands at 13 k-points) on 16 vCPUs.", "Together these used 23 vCPU-minutes."]}}